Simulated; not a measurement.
{"formula": "FePt3Zn", "space_group": "C2/c", "property": "Bader charges", "method": {"name": "r²SCAN, with Bader's analysis of the density", "program": "our DFT code", "known_error": "In our tests on over 100 crystals, our DFT code's and VASP's mean charges of an element differed by 0.01 e in the median, and by about 0.3 e at most, in perchlorates, where our DFT code's match a calculation with all the electrons."}, "notes": ["Sites are numbered by element in the order of the structure's list, and are given only where an element's atoms differ by 0.05 e or more.", "A Bader charge is not an oxidation state: in a salt it's usually smaller, and in an alloy it also counts how the atoms share the space.", "Our own script averages the atoms' charges, and gives any maximum of the density on a bond between two like atoms of a non-metal or metalloid to those atoms.", "Electrons between the atoms, as in an electride, count as an atom's unless the density has a maximum there.", "The values leave out spin–orbit coupling.", "The remaining notes are on the crystal's structure and ground state.", "r²SCAN puts the magnetic metals Cr, Fe and Co too low in energy beside many of their compounds, so one that has been made can seem unstable, most of all where that element is among its competing phases.", "r²SCAN can give a metal moments that are too large, or that the real one lacks, and can choose the wrong order."], "values": {"mean_charges_e": {"Fe": 0.93, "Pt": -0.53, "Zn": 0.66}, "charges_of_unlike_sites_e": {"Pt1": -0.44, "Pt2": -0.68, "Pt3": -0.47}, "mean_basin_volumes_Å3": {"Fe": 9.7, "Pt": 17.5, "Zn": 10.0}}, "structure": {"cell": {"a": 4.529, "b": 14.481, "c": 4.532, "beta": 103.88}, "sites": [["Fe", "4e", 0, 0.1469, 0.25], ["Pt", "4e", 0, 0.5599, 0.25], ["Pt", "4e", 0, 0.7504, 0.25], ["Pt", "4e", 0, 0.9425, 0.25], ["Zn", "4e", 0, 0.3495, 0.25]], "relaxed_in": "r²SCAN", "starting_structure": "a calculated one from the Alexandria database"}, "ground_state": {"method": "r²SCAN", "program": "our DFT code", "energy_above_hull_meV_per_atom": 52, "magnetic_order": "ferromagnetic"}, "run_times": {"this_property": ["Our DFT code, r²SCAN single point with Bader charges (10 atoms, 675 k-points, spin-polarised): 66 s on 16 vCPUs (AMD EPYC)."]}}